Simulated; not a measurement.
{"formula": "PbTeO3", "space_group": "P4_1", "property": "surface energy and band edges", "of": {"face": "(1 0 2)", "terminations": ["half a plane of Pb2Te2, with O at 0.19 Å and O at 0.39 Å beneath it as cut", "half a plane of Pb2Te2, with O at 0.18 Å and O at 0.33 Å beneath it as cut"]}, "method": {"name": "r²SCAN on a slab", "program": "dft"}, "notes": ["The cut leaves half of one plane on each side, and a face that ends in a whole plane can have very different values.", "The slab's two sides differ, so its energy and stress are their means, and any pair of numbers is in the order of the terminations.", "The slab is bare and stoichiometric. A learned potential (PET-OMat) chose its cut.", "The values leave out spin–orbit coupling.", "The remaining notes are on the crystal's structure and ground state.", "The gap in r²SCAN is typically 20 to 30% too narrow, by our tests.", "With spin–orbit coupling a gap in r²SCAN is usually too narrow, so it needn't be nearer the real one than the gap without."], "caution": "Some of these results are doubtful; see the notes after them.", "structure": {"cell": {"a": 5.363, "c": 11.998}, "sites": [["Pb", "4a", 0.2442, 0.2441, 0], ["Te", "4a", 0.2497, 0.2562, 0.4913], ["O", "4a", 0.018, 0.6143, 0.3387], ["O", "4a", 0.0634, 0.8801, 0.9521], ["O", "4a", 0.1215, 0.4773, 0.5976]], "relaxed_in": "r²SCAN", "starting_structure": "a calculated one from the Materials Project", "slab": {"atoms": 100, "thickness_A": 20.0, "surface_cell": {"a": 5.36, "b": 16.09, "gamma": 90.0}}}, "values": {"mean_surface_energy_J_per_m2": null, "ionisation_energy_eV": null, "electron_affinity_eV": null}, "ground_state": {"method": "r²SCAN", "program": "dft", "energy_above_hull_meV_per_atom": 0, "magnetic_order": "none"}, "notes_on_the_results": {"notes": ["As cut, the slab has an electric field inside, from a polar cut or from charge that passes between its sides, and it wasn't relaxed. Another termination of this face needn't have one. Such a field tilts a slab's levels, and makes its energy depend on its thickness. So its figures are unreliable, and none is given as a value.", "The cut breaks 5.8 Pb–O (2.45 to 2.65 Å) and 1.2 Te–O (1.87 Å) bonds per nm², besides 3.5 Pb–O (2.69 to 2.73 Å) contacts, for the two new faces together."], "on_the_method": {"known_error": "None applies, since it gives no value."}}, "run_times": {"this_property": ["The learned potential PET-OMat, first guess at the structure, which DFT may not use (20 atoms): 11 s on 4 vCPUs (AMD EPYC).", "The learned potential PET-OMat, screening and relaxations of candidate slabs, 6 runs: from 1.9 min (at most 128 atoms, 1 face) to 15 min (at most 128 atoms, 13 faces) on 16 vCPUs, summing to 33 min.", "r²SCAN relaxation in a fixed cell, 6 runs (6 k-points, cell with vacuum): from 26 s (40 atoms, 8 steps) to 3.4 min (100 atoms, 7 steps) on 16 vCPUs, summing to 9.2 min.", "r²SCAN single point, 20 runs: from 16 s (40 atoms, 8 k-points, cell with vacuum) to 8.7 min (100 atoms, 44 k-points, cell with vacuum) on 16 vCPUs, summing to 44 min.", "r²SCAN single point, 6 runs: from 21 s (20 atoms, 42 k-points) to 46 s (40 atoms, 6 k-points, cell with vacuum) on 4 vCPUs (AMD EPYC), summing to 2.8 min.", "r²SCAN single point (200 atoms, 30 k-points, cell with vacuum): 8.3 min on 32 vCPUs (AMD EPYC).", "r²SCAN single point with band energies, 3 runs (cell with vacuum): from 61 s (60 atoms, 8 k-points, bands at 18 k-points) to 2.6 min (100 atoms, 6 k-points, bands at 14 k-points) on 16 vCPUs, summing to 5.9 min.", "r²SCAN single point with band energies, 2 runs (20 atoms, bands at 1 k-point): 10 s (16 k-points) and 11 s (18 k-points) on 4 vCPUs (AMD EPYC).", "HSE06 single point with band energies (20 atoms, 16 k-points, bands at 3 k-points): 33 s on 16 vCPUs (AMD EPYC).", "HSE06 single point, 3 runs (cell with vacuum): from 83 s (40 atoms, 6 k-points) to 1.9 min (60 atoms, 4 k-points) on 16 vCPUs (AMD EPYC), summing to 5.0 min.", "Together these used 31 vCPU-hours.", "These runs were for 8 cuts of its faces together."]}}